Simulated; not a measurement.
{"material": "amorphous Bi₇₀Nb₃₀ oxide", "family": "optical oxide films and glasses", "design": {"base": "Bi", "second": "Nb", "second_percent": 30, "third": null, "third_percent": 0, "fourth": null, "fourth_percent": 0}, "nominal_atomic_percent": {"Bi": 25.0, "Nb": 10.71, "O": 64.29}, "method": "One cell of this glass, which learned potentials quenched from the melt and DFT then relaxed. One cell's values scatter about the glass's. Springs kept the hot anions from pairing. So fast a quench leaves more disorder than a real glass has, and the composition may really crystallise or unmix. VASP then calculated the cells in r²SCAN+rVV10 at one k-point, without spin. A cell counts as relaxed if no force is over 0.15 eV/Å. A learned potential proposes how the ions follow a strain or a field, and directions in which it slides are pinned. That can leave one cell's modulus a fifth too high. The moduli are Voigt's averages, an upper bound. Neighbours are counted within 1.32 times the cation's usual distance to its three nearest anions, and their means are over the cations. The mean bond length averages each kind of bond's median. The formation energy is from the elements' crystals and molecules, whose runs had their own cutoff and k-meshes, with no correction. The electrons' responses are plain r²SCAN's. ε∞ and the Born charges are from our DFT code, by perturbation theory on a 3×3×3 mesh, and the ions' part of κ from its r²SCAN+rVV10 forces at one k-point. For the charges and the ions' part, our DFT code first relaxed each cell's atoms and volume again, in r²SCAN+rVV10. ε∞, the other values and any relaxed structure shown are of the cells as VASP had relaxed them. The spectrum is VASP's, of independent electrons on a 2×2×2 mesh, with the empty bands raised by HSE06's shift. Tauc's line is fitted where α is 30,000 to 200,000 per cm, and no gap is given where it ends well below the cells' lowest transitions. The index is at 633 nm, from our DFT code's ε∞, with that spectrum's dispersion.", "check_against_measurements": {"summary": "Against measurements on dense films and bulk glasses of oxides and oxynitrides, this method's mean error, and its root-mean-square error in a change, were: density 1% low and 5% (45 cases); Young's modulus 18% low and 21% (29 cases); index 1% high and 3% (34 cases); dielectric constant κ 3% low and 37% (76 cases); Tauc gap 13% low and 23% (31 cases, and 1 with no value). Over amorphous materials of all sorts, they were 1% high and 2% for 50 bond lengths, and 1% high and 13% for 53 coordination numbers. No formation energy or thermal conductivity was compared. Those cases had ε∞, the Born charges and the forces from VASP, so the index and κ with our DFT code's haven't been compared with measurements.", "properties": {"density": {"bar": "met", "least_change_taken_as_resolved": "12%"}, "Young's modulus": {"bar": "missed, with an error in a change of 21% (23% among films), against a bar of 11% and 64% for predicting no change", "least_change_taken_as_resolved": "26%"}, "refractive index": {"bar": "missed, with an error in a change of 4.1% among films, against a bar of 3.5% and 19% for predicting no change", "least_change_taken_as_resolved": "7%"}, "dielectric constant κ": {"bar": "missed, with an error in a change of 37% (45% among films), against a bar of 15% and 90% for predicting no change", "least_change_taken_as_resolved": "57%"}, "Tauc gap": {"bar": "missed, with an error in a change of 23%, against a bar of 9% and 39% for predicting no change", "least_change_taken_as_resolved": "26%"}, "mean bond length": {"bar": "missed, with an error in a change of 2.7% among films, against a bar of 2% and 22% for predicting no change", "least_change_taken_as_resolved": "4%"}, "mean coordination number": {"bar": "missed, with an error in a change of 13% (15% among films), against a bar of 10% and 69% for predicting no change", "least_change_taken_as_resolved": "17%"}}}, "atoms_in_the_cell": {"Bi": 25, "Nb": 11, "O": 65}, "density_g_per_cm3": 7.112, "youngs_modulus_gpa": null, "mean_coordination": 5.611, "mean_bond_length_angstrom": 2.232, "formation_energy_ev_per_atom": -1.917, "static_dielectric_constant": 37.758, "refractive_index": 2.297, "tauc_gap_ev": 3.584, "bulk_modulus_gpa": null, "shear_modulus_gpa": null, "electronic_dielectric_constant": 4.933, "hse06_gap_between_levels_at_gamma_ev": 3.496, "failures": [], "structure_from_the_learned_potential": {"cubic_cell_side_angstrom": 12.26, "positions_angstrom": {"Bi": [[9.927, 7.154, 5.209], [9.325, 6.874, 10.957], [8.022, 2.466, 1.223], [1.613, 0.332, 4.634], [2.655, 8.961, 7.485], [3.842, 7.345, 4.615], [7.463, 4.99, 4.289], [11.973, 9.84, 4.841], [10.244, 4.62, 7.935], [4.038, 3.147, 4.121], [3.418, 3.163, 10.487], [2.554, 1.501, 0.866], [0.58, 8.525, 0.211], [3.14, 10.522, 10.938], [7.722, 3.293, 10.012], [6.633, 7.37, 6.777], [3.097, 5.197, 1.602], [4.843, 10.739, 5.1], [1.736, 5.283, 7.148], [10.879, 12.189, 2.141], [0.005, 3.508, 4.095], [8.3, 1.995, 6.095], [6.571, 8.231, 2.61], [11.452, 2.759, 11.585], [9.988, 11.175, 7.787]], "Nb": [[6.032, 5.919, 12.113], [12.208, 11.614, 11.106], [10.164, 5.313, 2.048], [3.488, 6.756, 10.364], [12.254, 1.943, 8.166], [5.158, 3.888, 7.307], [8.335, 10.297, 5.015], [0.594, 6.515, 3.473], [2.645, 9.877, 2.686], [3.044, 0.847, 7.802], [11.663, 8.654, 9.048]], "O": [[11.402, 3.445, 9.297], [11.022, 5.412, 3.959], [5.948, 4.251, 8.933], [0.858, 7.779, 8.358], [4.754, 9.072, 6.447], [11.685, 0.799, 0.359], [4.099, 1.558, 11.729], [11.425, 7.969, 10.868], [2.144, 7.415, 2.844], [12.215, 0.987, 3.395], [1.157, 9.823, 10.608], [6.324, 2.892, 6.212], [10.234, 7.683, 8.544], [6.938, 11.204, 5.865], [3.693, 0.096, 6.126], [1.132, 4.775, 2.628], [11.607, 6.921, 2.096], [2.091, 2.365, 4.282], [9.29, 1.264, 2.329], [8.419, 4.366, 2.112], [1.101, 5.294, 5.073], [3.107, 5.508, 9.078], [6.247, 7.389, 4.593], [10.081, 9.161, 4.212], [11.561, 10.525, 0.181], [11.952, 3.233, 6.833], [10.178, 5.691, 0.188], [8.862, 3.043, 7.834], [3.324, 3.889, 6.602], [3.496, 8.462, 9.38], [0.77, 9.953, 2.784], [4.127, 5.114, 11.582], [9.709, 11.5, 5.488], [3.736, 3.129, 1.971], [11.486, 9.822, 7.218], [6.844, 4.256, 11.739], [3.074, 11.667, 2.92], [2.682, 9.626, 0.77], [4.61, 9.035, 2.954], [2.865, 7.027, 6.635], [1.826, 2.103, 8.914], [2.716, 9.547, 4.687], [9.205, 2.568, 11.735], [7.581, 6.97, 0.055], [1.262, 0.919, 6.859], [10.922, 0.744, 7.576], [8.915, 3.499, 4.872], [4.452, 2.009, 8.206], [1.753, 3.079, 11.914], [3.074, 11.627, 8.865], [5.374, 6.16, 1.57], [11.051, 3.75, 1.907], [2.125, 7.092, 11.547], [7.47, 10.055, 3.361], [3.812, 5.164, 3.718], [11.783, 1.066, 10.121], [0.154, 7.796, 4.891], [5.342, 7.182, 10.83], [8.167, 5.947, 6.122], [1.77, 12.112, 11.511], [11.198, 10.64, 9.656], [8.315, 8.76, 6.107], [8.933, 5.029, 9.718], [5.428, 5.537, 6.449], [8.786, 6.519, 3.435]]}}, "structure_relaxed_by_dft": {"cubic_cell_side_angstrom": 11.938, "positions_angstrom": {"Bi": [[9.678, 7.032, 5.101], [9.012, 6.742, 10.584], [7.58, 2.366, 1.181], [1.586, 0.241, 4.528], [2.612, 8.796, 7.125], [3.93, 6.846, 4.476], [7.192, 4.862, 4.311], [11.716, 9.619, 4.684], [9.92, 4.572, 7.627], [3.967, 2.846, 4.128], [3.429, 2.932, 10.29], [2.439, 1.271, 0.972], [0.469, 8.178, 0.344], [3.08, 10.227, 10.504], [7.457, 3.143, 9.703], [6.486, 7.349, 6.764], [2.923, 4.799, 1.434], [4.762, 10.487, 4.813], [1.623, 5.106, 7.003], [10.373, 11.786, 2.157], [11.755, 3.269, 4.041], [8.088, 1.866, 5.903], [6.601, 8.009, 2.503], [11.059, 2.768, 11.387], [9.622, 10.857, 7.655]], "Nb": [[5.923, 5.822, 11.935], [11.784, 11.257, 10.835], [9.758, 5.188, 1.946], [3.503, 6.525, 10.009], [11.918, 1.906, 7.998], [4.988, 3.97, 7.19], [8.154, 10.177, 4.855], [0.59, 6.282, 3.372], [2.673, 9.547, 2.541], [3.09, 0.958, 7.526], [11.412, 8.353, 8.793]], "O": [[11.21, 3.461, 9.039], [10.659, 5.33, 3.811], [5.961, 4.448, 8.683], [0.872, 7.39, 8.145], [4.718, 8.903, 6.326], [11.239, 0.734, 0.386], [3.965, 1.182, 11.44], [11.064, 7.676, 10.625], [2.1, 7.252, 2.743], [11.741, 0.895, 3.372], [1.028, 9.609, 10.076], [6.165, 3.031, 6.035], [9.971, 7.326, 8.287], [6.817, 11.138, 5.743], [3.685, 0.424, 5.757], [1.0, 4.575, 2.488], [11.278, 6.802, 1.941], [1.943, 2.274, 4.044], [8.814, 1.236, 2.429], [8.019, 4.262, 2.077], [1.033, 5.088, 4.921], [3.345, 5.222, 8.635], [6.247, 7.311, 4.546], [9.784, 8.97, 4.012], [11.213, 10.12, 0.267], [11.607, 3.134, 6.559], [9.875, 5.444, 0.079], [8.617, 2.883, 7.686], [3.201, 3.631, 6.363], [3.48, 8.236, 9.063], [0.758, 9.657, 2.661], [4.138, 4.977, 11.28], [9.543, 11.367, 5.212], [3.784, 2.835, 1.911], [11.202, 9.545, 7.093], [6.748, 4.172, 11.523], [3.098, 11.385, 2.743], [2.688, 9.348, 0.666], [4.528, 8.867, 2.932], [2.723, 6.83, 6.329], [1.876, 2.094, 8.738], [2.605, 9.562, 4.681], [8.896, 2.376, 11.421], [7.452, 6.918, 0.276], [1.252, 0.887, 6.712], [10.564, 0.746, 7.384], [8.813, 3.46, 4.809], [4.527, 2.084, 8.091], [1.842, 3.116, 11.809], [3.186, 11.325, 8.431], [5.258, 6.092, 1.702], [10.607, 3.577, 1.838], [2.06, 6.754, 11.09], [7.248, 10.004, 3.227], [3.722, 4.853, 3.633], [11.45, 1.036, 9.852], [0.13, 7.562, 4.818], [5.269, 7.106, 10.638], [7.96, 5.794, 6.134], [1.661, 11.748, 11.199], [10.62, 10.301, 9.509], [8.153, 8.698, 6.083], [8.726, 4.848, 9.462], [5.145, 5.586, 6.166], [8.465, 6.435, 3.3]]}}, "notes_on_the_results": {"why_null": "Values of youngs_modulus_gpa, bulk_modulus_gpa and shear_modulus_gpa that aren't known to be sound are left out."}, "run_times": ["r²SCAN response to a field in our DFT code, 8 runs (100 to 101 atoms): 32 to 42 s each on one H100.", "r²SCAN+rVV10 relaxation in our DFT code, 4 runs (100 to 101 atoms): 96 to 406 s each on 8 vCPUs (AMD EPYC, Intel Xeon).", "r²SCAN+rVV10 force constants in our DFT code, along moves proposed by the learned potential PET-MAD-S 1.6, 4 runs (100 to 101 atoms): 153 to 498 s each on 8 vCPUs (AMD EPYC, Intel Xeon)."]}